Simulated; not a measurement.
{"formula": "ZnGaAlSe4", "space_group": "I-4", "property": "second-order optical susceptibility", "method": {"name": "r²SCAN perturbation theory to third order, for the electrons at low frequency with the ions held", "program": "The DFT code, with our own scripts for the figures over directions", "known_error": "In our tests on 17 crystals with gaps over 1.5 eV in r²SCAN, a main entry was typically 15% from the one measured with infrared light and at worst 3 times it, in NaNO₂, and small entries were far rougher."}, "notes": ["The response has local fields but no excitons, and keeps r²SCAN's own gap, which is about 2.1 eV on its k-mesh, though a mesh can miss the band edges.", "d is half of χ⁽²⁾, in Voigt's notation with x, y and z along a, b and c. Symmetry, and Kleinman's at low frequency, gives the entries that aren't listed, and all change sign in the inverted crystal.", "A powder's d is Kurtz and Perry's root mean square over orientations, which ignores phase matching. The largest d is a size, without its sign.", "Miller's ratio is the powder's d over the cube of the mean linear susceptibility.", "A direction in square brackets is a lattice vector's.", "The remaining notes are on the crystal's structure and ground state.", "The gap in r²SCAN is typically 20 to 30% too narrow, by our tests."], "caution": "The crystal's structure or ground state is in some doubt; see the notes after the results.", "values": {"powder_d_pm_per_V": 18.4, "largest_d_with_pump_and_harmonic_polarised_alike_pm_per_V": 25.1, "light_polarised_for_that_d": "along [221]", "d_pm_per_V": {"d14": 21.7, "d31": 0.99}, "refractive_indices_for_light_polarised": {"across c": 2.492, "along c": 2.482}, "miller_ratio_pm_per_V": 0.131}, "structure": {"cell": {"a": 5.456, "c": 11.304}, "sites": [["Zn", "2a", 0, 0, 0], ["Ga", "2c", 0, 0.5, 0.25], ["Al", "2d", 0, 0.5, 0.75], ["Se", "8g", 0.2343, 0.2373, 0.6211]], "relaxed_in": "r²SCAN", "starting_structure": "a calculated one from the Alexandria database"}, "ground_state": {"method": "r²SCAN", "program": "dft", "energy_above_hull_meV_per_atom": 10, "magnetic_order": "none"}, "notes_on_the_results": {"notes": ["The remaining notes are on the crystal's structure and ground state.", "Another structure of this formula, one from OQMD in space group I-4 too but with its atoms arranged differently, lies 9 meV per atom below the crystal."]}, "run_times": {"this_property": ["r²SCAN DFPT Raman tensors and χ⁽²⁾ with their ground state (7 atoms, 5×5×5 k-mesh, 8×8×8 k-mesh for the density and further k-points of its own for the field's response): 9.8 min on 16 vCPUs (Intel Xeon)."]}}